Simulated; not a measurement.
{"formula": "NaUO3", "space_group": "R3c", "property": "band gap", "method": {"name": "HSE06, without phonons or spin–orbit coupling", "program": "dft", "known_error": "We have no test on such magnets, and in our tests on four magnetic dioxides of actinides HSE06 missed the measured gap by 0.3 eV on average."}, "notes": ["Spin–orbit coupling, which is left out, splits a partly filled f shell, and may change this gap markedly.", "Coordinates of k are in the reciprocal axes of the conventional cell.", "The remaining notes are on the crystal's structure and ground state.", "The ground state's moments on uranium are the spins alone, without the orbital moments that spin–orbit coupling brings. The real moments on uranium, and their order, may be quite different, or they may vanish.", "r²SCAN+U can choose the wrong magnetic order, or give one to a crystal that really has none."], "structure": {"cell": {"a": 5.804, "c": 14.77}, "sites": [["Na", "6a", 0, 0, 0], ["U", "6a", 0, 0, 0.2288], ["O", "18b", 0.0732, 0.342, 0.3077]], "relaxed_in": "r²SCAN+U (U = 1 eV on uranium)", "starting_structure": "a guess, made by putting other elements into another crystal's structure, and relaxing or resizing it with learned potentials"}, "values": {"band_gap_eV": 3.8, "gap_type": "indirect, but nearly direct", "valence_top_at": "zone-boundary point k = (0, 0, 1.5)", "conduction_bottom_at": "Γ", "least_direct_gap_eV": 3.81, "least_direct_gap_at": "Γ", "band_gap_with_spin_orbit_eV": null, "sizes_of_the_largest_moments_within_atomic_spheres_μB": {"U": 0.9}}, "measured": ["Measured on NaUO3 (Pnma): ordered moment 0.2 μB (for U, roughly, at a low temperature, by neutron diffraction, on a powder).", "Measured on NaUO3 (Pnma): ordered moment 0.2 μB (for U, low-temperature neutron powder diffraction)."], "ground_state": {"method": "r²SCAN+U", "program": "dft", "energy_above_hull_meV_per_atom": 5, "band_gap_eV": 2.46, "band_gap_with_spin_orbit_eV": 2.05, "magnetic_order": "antiferromagnetic"}, "notes_on_the_results": {"notes": ["HSE06 with spin–orbit coupling isn't set up here for magnets. The change that the coupling makes in r²SCAN+U would leave a gap of 3.39 eV, but what it does to this partly filled shell there needn't hold in HSE06.", "The remaining notes are on the crystal's structure and ground state.", "The crystal lies 5 meV per atom above another structure of this formula, a measured one (COD 1533800) in space group Pnma."]}, "run_times": {"this_property": ["HSE06 single point with band energies, 2 runs (10 atoms, 4×4×4 k-mesh, bands at 1 k-point, spin-polarised): 67 to 77 s each on 16 vCPUs (Intel Xeon).", "PBEsol+U single point, 2 runs (10 atoms, 16 k-points, spin-polarised): 10 s each on 4 vCPUs (Intel Xeon).", "PBEsol+U search for the lowest filling of the orbitals (10 atoms, 16 k-points, spin-polarised, light settings): 10 s on 4 vCPUs (Intel Xeon).", "Together these used 40 vCPU-minutes."]}}